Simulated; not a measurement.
{"formula": "K3CdPu2O9", "space_group": "P-3m1", "property": "effective masses", "method": {"name": "r²SCAN without spin–orbit coupling or phonons, as the bare bands' conductivity masses, averaged over each edge's carriers at 300 K", "program": "The DFT code and BoltzTraP2 26.3.1"}, "notes": ["A carrier's mass is the harmonic mean over directions.", "The distance to the next band is the least at one k-point, among the states within 0.1 eV of the edge.", "The masses are averaged over magnetic domains.", "A density-of-states mass is that of one band with both spins which would hold as many carriers.", "The moments are held in their order, which a real crystal may have lost at 300 K. Another order, even of nearly the same energy, can halve or double a heavy mass.", "In reality an actinide's 5f bands are much changed by spin–orbit coupling and by correlation, which are left out, so the figures for any edge that is made of them are only a rough guide.", "The remaining notes are on the crystal's structure and ground state.", "A partly filled 5f shell has several states in r²SCAN, and a calculation can end in one that is up to 0.1 eV per atom above the lowest, with another gap and another ranking of the magnetic orders.", "r²SCAN puts the filled 5f levels of plutonium too high and the empty ones too low, so the real gap may be much wider than r²SCAN's, as it was by 1.5 to 2 eV in our tests of three dioxides.", "With spin–orbit coupling a gap in r²SCAN is usually too narrow, so it needn't be nearer the real one than the gap without.", "r²SCAN can choose the wrong magnetic order, or give one to a crystal that really has none."], "caution": "Some of these results are doubtful; see the notes after them.", "values": {"electron_mass_mₑ": 5.5, "electron_masses_by_direction_mₑ": {"in the ab plane": 4.0, "along c": 24}, "electron_density_of_states_mass_mₑ": 3.3, "effective_density_of_conduction_states_at_300_K_per_cm3": 1.5e+20, "conduction_bottom_at": "A", "distance_to_the_next_conduction_band_of_its_spin_eV": 0.14, "distance_to_the_conduction_bottom_of_the_other_spin_eV": 0.19, "hole_mass_mₑ": 7.3, "hole_masses_by_direction_mₑ": {"in the ab plane": 6.0, "along c": 12}, "hole_density_of_states_mass_mₑ": 4.0, "effective_density_of_valence_states_at_300_K_per_cm3": 2e+20, "valence_top_at": "M", "distance_to_the_next_valence_band_of_its_spin_eV": 0.79, "distance_to_the_valence_top_of_the_other_spin_eV": 0.93}, "structure": {"cell": {"a": 5.972, "c": 7.346}, "sites": [["K", "1a", 0, 0, 0], ["K", "2d", "1/3", "2/3", 0.3446], ["Cd", "1b", 0, 0, 0.5], ["Pu", "2d", "1/3", "2/3", 0.8329], ["O", "3e", 0.5, 0, 0], ["O", "6i", 0.1774, 0.8226, 0.6819]], "relaxed_in": "r²SCAN", "starting_structure": "a calculated one from the Alexandria database"}, "ground_state": {"method": "r²SCAN", "program": "dft", "energy_above_hull_meV_per_atom": 36, "magnetic_order": "ferrimagnetic"}, "notes_on_the_results": {"notes": ["HSE06 puts the conduction bottom at Γ, so the electrons' masses may differ from these.", "The gap of these bands, 0.57 eV, is well under HSE06's, 2.23, so their edges may be other states than the real ones, or have other shapes.", "The remaining notes are on the crystal's structure and ground state.", "The ground state's moments on plutonium are the spins alone, without the orbital moments that spin–orbit coupling brings. The real moments on plutonium, and their order, may be quite different, or they may vanish.", "A distortion to a lower symmetry strains the crystal by up to 0.3% and shifts atoms by up to 0.06 Å, which is averaged out in the structure that is given."], "on_the_method": {"known_error": "We have no test on magnets or on bands as narrow as its electrons' and holes', whose masses depend strongly on the functional, and whose real carriers often hop as small polarons."}}, "run_times": {"this_property": ["r²SCAN single point with band energies, 4 runs (15 atoms, 180 k-points, spin-polarised): from 32 s (bands at 69 k-points) to 4.1 min (bands at 320 k-points) on 16 vCPUs, summing to 10 min.", "BoltzTraP2, band interpolation and Boltzmann transport (15 atoms, 7 bands, 270 irreducible k-points): 4 s on 4 vCPUs (Intel Xeon).", "Together these used 2.7 vCPU-hours."]}}